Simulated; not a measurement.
{"formula": "Sr2Mg5Zn4", "space_group": "C2/m", "property": "optical response and colour of a metal", "method": {"name": "r²SCAN", "program": "dft", "known_error": "In our tests on 21 metals, its reflectance near 633 nm missed the measured one by 4 percentage points in the median, but by 19 to 28 in copper, TiN and AuAl₂, and in an earlier test by 38 in VN."}, "notes": ["The spectrum is that of independent particles, without local fields or spin–orbit coupling. The free electrons' damping isn't calculated, but taken as 0.1 eV. The transitions between bands are smeared by 0.1 eV, and their lifetimes, which would smooth peaks and dips, are left out.", "A reflectance is a flat surface's at normal incidence, and the colour is that of its mirror reflection in daylight. They and ε are means over polarisations. The film is free-standing and has that mean ε, and the sunlight is AM1.5G. The sphere is far smaller than the wavelength, and a value for a range is a mean over photon energy.", "The lowest plasmon is taken as the first energy at which ε₁ rises through zero with an ε₂ under 2, or under 5 if that zero is sharp. The strongest peak of energy loss can lie far higher. Over 8 eV ε₁ often grazes zero, so the plasmon can be many eV wide, and another zero could have counted. Its energy hasn't been tested against measurement."], "values": {"unscreened_plasma_energy_of_free_electrons_eV": 4.33, "least_unscreened_plasma_energy_over_polarisations_eV": 3.95, "polarisation_of_plasmon_and_onset": "in the direction in which the crystal conducts best", "lowest_plasmon_eV": 10.24, "interband_onset_eV": null, "reflectance_percent": {"450 nm": 65, "550 nm": 71, "633 nm": 72, "650 nm": 71}, "permittivity_at_633_nm": {"ε1": -14, "ε2": 15}, "interband_ε2": {"0.5 eV": 92, "0.75 eV": 50, "1 eV": 32, "1.25 eV": 24, "1.5 eV": 21, "2 eV": 14, "3 eV": 7.1, "5 eV": 2.4}, "plasmonic_quality_−ε1/ε2_at_633_nm": 0.95, "colour_CIELAB": {"L*": 87, "a*": 0, "b*": 4, "C*": 4}, "sunlight_absorbed_by_an_opaque_piece_percent": 28, "daylight_through_a_10_nm_film_percent": 31, "width_of_hyperbolic_range_eV": 0.0, "absorption_of_a_small_sphere_in_water_um2_per_um3": {"400 to 700 nm": 20, "700 to 1350 nm": 4.5}, "mean_interband_ε2_from_800_to_2500_nm": 39}, "structure": {"cell": {"a": 13.542, "b": 6.194, "c": 8.6, "beta": 130.29}, "sites": [["Sr", "4i", 0.2857, 0, 0.7293], ["Mg", "2a", 0, 0, 0], ["Mg", "8j", 0.0414, 0.2526, 0.7242], ["Zn", "4i", 0.2243, 0, 0.0497], ["Zn", "4i", 0.3449, 0, 0.4143]], "relaxed_in": "r²SCAN", "starting_structure": "a calculated one from the Alexandria database"}, "ground_state": {"method": "r²SCAN", "program": "dft", "energy_above_hull_meV_per_atom": 65, "magnetic_order": "none"}, "notes_on_the_results": {"notes": ["The free electrons' plasma energy is 4.33 eV (5.0 nearly perpendicular to the ab plane, 4.0 at 5° from a and 3.9 along b). The plasmon is given for light polarised in the direction in which the crystal conducts best. With the transitions between bands, the lowest plasmon lies at 10.24 eV, where that polarisation's ε₁ rises through zero and ε₂, with the free electrons' part, is 0.32.", "For light polarised in the direction in which the crystal conducts best, the ε₂ of the transitions between bands is already over 1 at 0.3 eV, the lowest energy that is looked at, so no onset is given. A clear window, in which it stays under 1 just above the plasmon, is looked for only where the plasmon lies under 5 eV.", "At 633 nm, by axis, ε is −19 + 13i at 59° from c, −15 + 15i along b and −9.0 + 17i at 19° from a. Depending on the polarisation, the reflectance runs from 64 to 79%, a contrast of 15 points.", "The absorption of a small sphere of it in water has no strong, clear peak between 0.5 and 5 eV, but rises to 207 μm² per μm³ by 5 eV. The sphere's plasmon needs ε₁ near −3.5 and a small ε₂."]}, "run_times": {"this_property": ["r²SCAN single point with independent-particle optics (11 atoms, 240 k-points, 147 bands, k·p interpolation between the k-points): 52 s on 16 vCPUs (AMD EPYC)."]}}